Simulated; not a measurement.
{"formula": "FrRb4I5", "space_group": "R-3m", "property": "spin–orbit splittings at the band edges", "method": {"name": "r²SCAN with spin–orbit coupling", "program": "dft", "known_error": "In our tests on 11 semiconductors with no atom heavier than tellurium, r²SCAN's split-off energies were typically 5% under the measured ones (in Carrier and Wei, arXiv:cond-mat/0403409), while its gaps are usually too narrow, and its spin splittings have had only one test against measurement (Sakano et al., arXiv:1205.3005)."}, "notes": ["The bands, and so the gap, were made self-consistent with spin–orbit coupling, with no atom moved.", "The crystal has an inversion, which with time reversal keeps every level twofold, so no band's spins are split.", "The remaining notes are on the crystal's structure and ground state.", "Nearly all the compounds of Fr from which the hull is built are copies of like elements' compounds, so a missing competing phase is likelier than usual.", "The gap of a halide in r²SCAN+rVV10 is typically 25 to 35% too narrow, by our tests.", "With spin–orbit coupling a gap in r²SCAN+rVV10 is usually too narrow, so it needn't be nearer the real one than the gap without."], "caution": "Some of these results are doubtful; see the notes after them.", "structure": {"cell": {"a": 5.22, "c": 64.474}, "sites": [["Fr", "3a", 0, 0, 0], ["Rb", "6c", 0, 0, 0.1989], ["Rb", "6c", 0, 0, 0.4033], ["I", "3b", 0, 0, 0.5], ["I", "6c", 0, 0, 0.1022], ["I", "6c", 0, 0, 0.2955]], "relaxed_in": "r²SCAN+rVV10", "starting_structure": "a guess, made by putting other elements into another crystal's structure, with its cell estimated from like compounds, by learned potentials and a fit to DFT's volumes"}, "values": {"r²SCAN_gap_without_the_coupling_eV": 4.38, "r²SCAN_gap_with_the_coupling_eV": 4.07, "valence_top_at": "Γ", "conduction_bottom_at": "Γ", "valence_spin_splitting_meV": 0, "valence_spin_splitting_coefficient_α_eV_Å": 0, "conduction_spin_splitting_meV": 0, "conduction_spin_splitting_coefficient_α_eV_Å": 0}, "ground_state": {"method": "r²SCAN+rVV10", "program": "dft", "energy_above_hull_meV_per_atom": 13, "magnetic_order": "none"}, "notes_on_the_results": {"notes": ["Without the coupling, the valence edge at Γ has three levels within 16 meV. With it, the second pair of levels there lies 14 meV lower than the first, and the third 150 meV lower. The closest fit to one threefold level has a split-off energy of 142 meV. That doesn't count as a value, since without the coupling another level lies only 119 meV beyond them, and may be among those pairs.", "Without the coupling, the conduction edge isn't a threefold level that lies clear of the other bands, so it gets no split-off energy."]}, "run_times": {"this_property": ["r²SCAN single point, 2 runs (10 atoms): 11 s (25 k-points) and 20 s (100 k-points) on 4 vCPUs (Intel Xeon).", "r²SCAN single point with band energies, 2 runs (10 atoms, 25 k-points): 17 s (bands at 3 k-points) and 26 s (bands at 20 k-points) on 4 vCPUs (Intel Xeon).", "r²SCAN+SOC single point with band energies (10 atoms, 25 k-points, with a search for the band edges over many further k-points): 4.5 min on 16 vCPUs (Intel Xeon).", "Together these used 77 vCPU-minutes."]}}